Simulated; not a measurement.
{"formula": "FeInCr2O8", "space_group": "C2/m", "property": "electric field gradients and quadrupole couplings", "method": {"name": "r²SCAN+U (U = 2.5 eV on Fe and 1 eV on Cr)", "program": "dft", "known_error": "In our tests on 74 crystals, none a known magnet or with a U, 83 quadrupole couplings lay typically 10% from the measured ones, but small ones can be far off, and in four salts with nearly degenerate d orbitals Fe's Mössbauer splittings were mostly 1.6 to 3 times too large."}, "notes": ["The gradients are for atoms at rest. Vzz is the tensor's principal value of largest size. A coupling is the size of eQVzz/h, for the isotope's tabulated quadrupole moment Q (Stone, IAEA, INDC(NDS)-0833, 2021). A site's number counts its element's sites in the structure's order.", "Spin–orbit coupling is left out, which can move the gradients at and beside In. In our tests it moved some heavy elements' by next to nothing, and Bi's in Bi₂Se₃ by over half.", "The remaining notes are on the crystal's structure and ground state.", "In our tests on oxides, the gap in r²SCAN with a U missed measured ones by 0.5 eV on average, and was about as often too wide as too narrow.", "r²SCAN+U can choose the wrong magnetic order, or give one to a crystal that really has none."], "caution": "Some of these results are doubtful; see the notes after them.", "structure": {"cell": {"a": 8.377, "b": 5.595, "c": 6.502, "beta": 90.92}, "sites": [["Fe", "2a", 0, 0, 0], ["In", "2c", 0, 0, 0.5], ["Cr", "4i", 0.358, 0, 0.2459], ["O", "4i", 0.2293, 0, 0.0508], ["O", "4i", 0.2519, 0, 0.4576], ["O", "8j", 0.0271, 0.2423, 0.7618]], "relaxed_in": "r²SCAN+U (U = 2.5 eV on Fe and 1 eV on Cr)", "starting_structure": "a calculated one from the Open Quantum Materials Database"}, "values": {"sites": {"Fe": {"Vzz_1e21_V_per_m2": -6.63, "asymmetry": 0.15}, "In": {"Vzz_1e21_V_per_m2": 5.85, "asymmetry": 0.09, "Vzz_axis": "along b", "isotope": "115In", "quadrupole_coupling_size_MHz": 109, "highest_NQR_line_MHz": 18.2}, "Cr": {"Vzz_1e21_V_per_m2": 6.2, "asymmetry": 0.98, "isotope": "53Cr", "quadrupole_coupling_size_MHz": 22.5, "highest_NQR_line_MHz": 12.9}, "O1": {"Vzz_1e21_V_per_m2": -4.11, "asymmetry": 0.94, "isotope": "17O", "quadrupole_coupling_size_MHz": 2.55, "highest_NQR_line_MHz": 0.68}, "O2": {"Vzz_1e21_V_per_m2": -5.41, "asymmetry": 0.8, "isotope": "17O", "quadrupole_coupling_size_MHz": 3.35, "highest_NQR_line_MHz": 0.915}, "O3": {"Vzz_1e21_V_per_m2": -4.47, "asymmetry": 0.92, "isotope": "17O", "quadrupole_coupling_size_MHz": 2.76, "highest_NQR_line_MHz": 0.74}}}, "ground_state": {"method": "r²SCAN+U", "program": "dft", "energy_above_hull_meV_per_atom": 88, "magnetic_order": "ferrimagnetic", "kind_of_order_is_decided_in_this_method": false}, "notes_on_the_results": {"notes": ["By Löwdin's projections, In's p orbital along the axis of Vzz holds 0.37 electrons, and the two across it 0.40 each on average. These counts move charge from anions to cations, so they compare only between sites with like neighbours, and to about 0.03 electron. In our tests an imbalance of under 0.2 electron followed the gradient poorly.", "The gradients are those of the magnetic state, whose order, uneven filling of the orbitals or slight distortion can give a site a gradient or an asymmetry that the structure's symmetry forbids. Where it makes a site's atoms differ, the largest is given. Vzz runs from −4.47 to +4.21 at O3. An NQR line leaves out the hyperfine field of that order, which would split it.", "Where the asymmetry is near 1, Vzz's sign and axis say little.", "The remaining notes are on the crystal's structure and ground state.", "The magnetic order is undecided, since the lowest states are too close to rank with confidence.", "In its magnetic order, a distortion shifts atoms by up to 0.01 Å, which is averaged out in the structure that is given.", "The electrons with a U may settle in several states, and this is the lowest that a search found in this cell."]}, "run_times": {"this_property": ["r²SCAN+U single point with electric field gradients, 2 runs (12 atoms, spin-polarised): 67 s (576 k-points) and 3.2 min (1,280 k-points) on 16 vCPUs (AMD EPYC).", "r²SCAN+U single point (12 atoms, 576 k-points, spin-polarised): 79 s on 16 vCPUs (AMD EPYC).", "Together these used 91 vCPU-minutes."]}}